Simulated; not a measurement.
{"formula": "Ag6RuF12", "space_group": "R-3", "property": "lattice thermal conductivity", "of": {"temperature_K": 600}, "method": {"name": "the phonons' Boltzmann equation with three-phonon, four-phonon and isotope scattering but none by spins, and wave-like tunnelling between branches, on forces from r²SCAN", "program": "The DFT code, phono3py 4.13 and FourPhonon 1.3, with our own scripts for the force constants", "known_error": "In our tests near 300 K, some in PBEsol, crystals that were too anharmonic for this method or had imaginary modes came out at 0.3 to 4 times the measured value."}, "notes": ["The crystal is taken as perfectly ordered, and any mixing of its elements on one kind of site, as in a solid solution, would usually lower the conductivity, and greatly if their masses differ widely.", "The forces are those of the antiferromagnetic state that was calculated, at 0 K. Heat that the spins carry is left out, and so is their scattering of phonons. That scattering would lower the lattice's part, above all where the spins are disordered. In our test at 300 K, MnF₂, MnO and MnTe, and NiO and Fe₂O₃ with a U, came out at 0.7 to 1.4 times their measured conductivities, but Cr₂O₃ at 3.4 times.", "An element's sites are numbered in the order in which the structure lists them.", "Wavevectors q are in the reciprocal axes of the conventional cell.", "The remaining notes are on the crystal's structure and ground state.", "r²SCAN can choose the wrong magnetic order, or give one to a crystal that really has none."], "caution": "Some of these results are doubtful; see the notes after them.", "structure": {"cell": {"a": 10.084, "c": 9.777}, "sites": [["Ag", "18f", 0.0348, 0.2475, 0.6466], ["Ru", "3a", 0, 0, 0], ["F", "18f", 0.0159, 0.2261, 0.3943], ["F", "18f", 0.0526, 0.1772, 0.8924]], "relaxed_in": "r²SCAN", "starting_structure": "a calculated one from the Alexandria database"}, "values": {"conductivity_W_per_m_K": null}, "ground_state": {"method": "r²SCAN", "program": "dft", "energy_above_hull_meV_per_atom": 12, "magnetic_order": "antiferromagnetic"}, "notes_on_the_results": {"notes": ["The conductivity isn't settled, since in displacements as large as thermal motion's at 600 K the cubic forces are 34.9% of the harmonic ones, and we trust force constants of the lattice at rest only up to 30%. The fitted force constants give no imaginary phonon.", "Its phonons' widths are on average 47.4% of their frequencies, counting none as over 100%, where we trust this perturbation theory only up to 8%. Without four-phonon scattering, whose calculated rates are unsure once they are so high, the mean width would be 20.3%. The solution itself came to 0.55 W/(m K), as a mean over directions. That and the figures below may be far off, and count as no values. In our tests, crystals that were too anharmonic mostly came out at 0.4 to 0.9 times their measured conductivities, but CuI at 4 times. The force constants were fitted to the forces in 38 randomly displaced supercells, without the long-range forces of Born charges, for which the crystal's gap in r²SCAN is too narrow.", "By direction, the solution came to 0.61 W/(m K) in the plane of a and b, and 0.41 along c.", "The heat capacity is 2.66 MJ/(m³ K). In displacements as large as classical thermal motion's, the cubic forces are 35% of the harmonic ones. The strongest bonds set that figure, which says little of a loosely held atom. Over all the modes, most of which carry little heat, the phonons' widths are on average 47.4% of their frequencies, and would be 20.3% without four-phonon scattering. Four-phonon collisions make 46% of the scattering of those that carry the heat.", "Half of the heat is carried by phonons below 25 cm⁻¹, and nine tenths below 191, in a spectrum that reaches 578 and whose widest gap runs from 386 to 494. Half is carried by free paths of over 1.2 nm, in modes that hold 0.59% of the heat capacity. Half is carried by phonons that are faster than 1.1 km/s, and half by those that live longer than 0.62 ps. These medians follow whichever modes still carry the heat, so more scattering can raise them.", "By frequency, in steps of 25 cm⁻¹ from zero, the shares of the heat are 47, 28, 6, 3, 3, 1, 1, 1, 3 and 1%, with 5% above 250. By branch, counted from the lowest at each wavevector, the first 6 carry 21, 34, 13, 4, 2 and 1%, and the other 51 together 24%.", "These are the 8 modes with the largest shares of the heat on this mesh of 375 wavevectors, each with its number of equivalent wavevectors, its frequency, speed and lifetime, and their joint share: branch 1 at q = (1/5, 0, 0), ×6, 8 cm⁻¹, 1.1 km/s, 5.8 ps, 4.8%; branch 2 at q = (0, 1/5, 1/5), ×6, 16 cm⁻¹, 1.6 km/s, 3.3 ps, 4.4%; branch 2 at q = (1/5, 0, 1/5), ×6, 16 cm⁻¹, 1.6 km/s, 3.1 ps, 4.3%; branch 2 at q = (1/5, 0, 0), ×6, 10 cm⁻¹, 1.2 km/s, 4.0 ps, 4.1%; branch 3 at q = (1/5, 0, 0), ×6, 25 cm⁻¹, 3.1 km/s, 0.62 ps, 3.9%; branch 1 at q = (0, 0, 1/5), ×2, 7 cm⁻¹, 1.0 km/s, 14 ps, 3.1%; branch 2 at q = (0, 0, 1/5), ×2, 7 cm⁻¹, 1.0 km/s, 14 ps, 3.1%; branch 1 at q = (1/5, 0, 1/5), ×6, 12 cm⁻¹, 1.2 km/s, 2.6 ps, 2.1%. The modes nearest Γ also stand for the longer waves that the mesh misses, so their shares, and those of the lowest frequencies, depend on the mesh. The four-phonon rates are sampled at random, so the lifetime and share of a mode that is scattered mostly that way can be far off.", "It would be 14% higher without four-phonon scattering, the same with one isotope of each element, and the same by relaxation times. Tunnelling between modes gives 88% of it, or 0.48 W/(m K), which is left out of the shares of the heat above. In grains of 100 nm, whose walls scatter every phonon, it is 0.54 W/(m K), or 98% as much. That includes 0.48 W/(m K) of tunnelling, which was calculated again with the walls' scattering added to the modes' widths. Of the heat in those grains, tunnelling aside, half is carried below 26 cm⁻¹ and nine tenths below 193, and the lowest three branches carry 68%. With tunnelling, the conductivity within such a grain is 0.61 W/(m K) along a, 0.61 along b and 0.41 along c. Tunnelling isn't calculated again for the mean values without four-phonon scattering and with one isotope of each element, but is held at 0.48 W/(m K).", "By the fitted force constants, the lowest optical mode at Γ is 52 cm⁻¹, moving the atoms mostly perpendicular to c, with 70% of its kinetic energy on Ag and 30% on F (17% on F2 and 13% on F1); and the lowest mode of the waves that double the cell, at q = (0, 1/2, 1), is 25 cm⁻¹, with 70% of its kinetic energy on Ag and 30% on F (16% on F1 and 14% on F2). Under 40 cm⁻¹ the fit can be off by tens of cm⁻¹, and can hide a weak instability. A mode can be low because its atoms are heavy, so these shares needn't show which atom is held most loosely.", "At 600 K its phonons are strongly damped. Heat then also shifts their frequencies, which is left out, and can change the value by a third or more.", "A separate calculation of its harmonic spectrum, by frozen waves, found no imaginary mode at its own wavevectors.", "The remaining notes are on the crystal's structure and ground state.", "Without a U, the gap in r²SCAN of a compound with moments on an open d shell can be several times too narrow.", "The ground state leaves out spin–orbit coupling, which is strong on Ru, and can change or remove the moments, and with them the order and any gap."]}, "run_times": {"this_property": ["Drawing of randomly displaced supercells: 3 s on 4 vCPUs (Intel Xeon).", "r²SCAN single point, 42 runs (spin-polarised): from 3.1 min (114 atoms, 12 k-points) to 25 min (190 atoms, 18 k-points) on 16 vCPUs, summing to 6.6 h.", "phono3py and FourPhonon, phonon Boltzmann transport with three-phonon scattering and randomly sampled four-phonon processes, after a fit of force constants to given forces (19 atoms, 375 three-phonon q-points): 5.2 min on 16 vCPUs (AMD EPYC).", "Together these used 106 vCPU-hours."]}}